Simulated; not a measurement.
{"formula": "YAlF6", "space_group": "Fm-3m", "property": "point defect", "of": {"defect": "interstitial H"}, "method": {"name": "r²SCAN supercell at one k-point, searched from several starting structures in PBEsol, relaxed in VASP, given its energies by single points in our DFT code, corrected for its size, and set against HSE06's band edges", "program": "VASP 6.6.1 for the supercells' structures, with our DFT code for their energies, our DFT code for the band edges and the permittivity, and pydefect 0.10.1 for the correction", "known_error": "Hydrogen's levels were 0.07 eV from measured ones on average in eight semiconductors, though in wide gaps it came out deep where a shallow state is also seen; formation energies were 0.5 eV off for Schottky and Frenkel pairs, nearly all in halides, and a like calculation of neutral oxygen vacancies was 0.8 eV off. All those tests but the oxygen vacancies' had VASP's energies for the supercells, and not our DFT code's. The cells weren't relaxed again in our DFT code, which would usually change the energies only slightly."}, "notes": ["Charges from +1 to −1 were calculated, in a supercell of 48 atoms whose images lie 9.7 Å apart. There, at one mean-value k-point, away from Γ, VASP relaxed eight defect structures with PBEsol, and then, with r²SCAN, the best at each charge that the defect held. A relaxation stops, often at its first step in the second functional, once it is predicted to gain under 4 meV more in the first or 8 meV in the second, and that gain is counted. One that runs out of steps may have up to 50 meV left. The size correction (after Kumagai and Oba) uses a static permittivity of 5.1.", "The remaining notes are on the crystal's structure and ground state.", "The gap of a halide in r²SCAN is typically 25 to 35% too narrow, by our tests."], "caution": "Some of these results are doubtful; see the notes after them.", "structure": {"cell": {"a": 7.949}, "sites": [["Y", "4a", 0, 0, 0], ["Al", "4b", 0.5, 0.5, 0.5], ["F", "24e", 0.273, 0, 0]], "relaxed_in": "r²SCAN", "starting_structure": "a calculated one from the Alexandria database"}, "values": {"host_band_gap_eV": 9.56, "stable_charges": [1, -1], "transition_levels": [{"charges": "+1/-1", "above_valence_band_eV": 6.34, "below_conduction_band_eV": 3.23}], "formation_energy_with_fermi_level_at_valence_band_top_eV": {"+1": -3.23, "-1": 9.44}, "formation_energy_with_fermi_level_in_mid_gap_eV": 1.55, "growth_for_these_energies": {"favours_the_defect": "most", "chemical_potentials_from_elements_at_0_K_eV": {"H": -0.71}, "in_equilibrium_with": ["H₂ gas at 1000 K and 1 bar"]}}, "ground_state": {"method": "r²SCAN", "program": "our DFT code", "energy_above_hull_meV_per_atom": 43, "magnetic_order": "none"}, "notes_on_the_results": {"notes": ["Aligned by the mean electrostatic potential, HSE06's valence-band top lies 1.11 eV below r²SCAN's, and its conduction-band bottom 0.27 eV above r²SCAN's, whose gap is 8.18 eV with the supercell's settings. Unless it is said below, a deep level stays put while those edges move, so its depth changes by that edge's shift.", "The formation energies and levels are from single points in our DFT code with r²SCAN, at the same k-point, on the structures that VASP relaxed: the perfect cell's and the defect's at charges of +1, 0 and −1. The elements' energies are our DFT code's too, as the chemical potentials are. The structures, the spins and the orbitals that decide which states count are VASP's. So are r²SCAN's own gap and band edges above.", "The level (+1/−1) takes more than one electron at once (negative U), and there the charge 0 lies 1.38 eV higher.", "At a charge of +1, it has 2 F at 1.10 to 1.25 Å, and 2 F atoms have moved 0.8 to 0.9 Å towards it. At a charge of −1, it has 1 Al at 1.64 Å and 1 Y at 2.17 Å, and one F atom has moved 2.0 Å away from it.", "With the Fermi level at the valence-band top, the formation energy is 4.48 eV at a charge of 0. By these runs that charge is never stable.", "H₂ is taken as no richer than at 1000 K and 1 bar, and all else is at 0 K. Steam and hydrogen's other gaseous compounds are counted only as solids at 0 K, so in a crystal that hydrogen reduces easily the true formation energy is higher. With the Fermi level less than 3.23 eV above the valence-band top, or less than 0.12 eV below the conduction-band bottom, its energy is below zero, so it would form until it had pushed the Fermi level back.", "Only its likeliest places were calculated, so a lower one may have been missed. At a charge of −1 it has pushed one F so far that it may have taken that atom's site, and left that atom as the interstitial. The two may then cost less apart. Only the nearest neighbours are listed, so longer bonds may be left out. HSE06 often makes so wide a gap too narrow, by a few tenths of an eV or, in the widest, by over 2 eV, so levels may lie further from one edge or both than is given, and one just inside the true gap may be missed. The edges' error also passes into the formation energies of charged states, and of those with a shallow or localised carrier."]}, "run_times": {"this_property": ["Our DFT code, r²SCAN single point (8 atoms, 4×4×4 k-mesh): 6 s on 4 vCPUs (Intel Xeon).", "Our DFT code, HSE06 single point (8 atoms, 4×4×4 k-mesh): 13 s on 16 vCPUs (Intel Xeon).", "Our DFT code, r²SCAN single point with band energies (8 atoms, 5×5×5 k-mesh, bands at 4 k-points): 6 s on 4 vCPUs (Intel Xeon).", "Our DFT code, r²SCAN DFPT Γ-point phonons, permittivity and Born charges with their ground state (8 atoms, 4×4×4 k-mesh, further k-points of its own for the field's response): 30 s on 4 vCPUs (Intel Xeon).", "pydefect, finite-size charge corrections, 8 runs: 1 to 2 s each on 4 vCPUs (AMD EPYC), summing to 15 s.", "Our DFT code, r²SCAN single point, 4 runs (1 k-point): from 9 s (48 atoms) to 31 s (49 atoms, spin-polarised) on 4 vCPUs (Intel Xeon), summing to 72 s.", "Its runs, timed or not, include those on the perfect crystal, and any on an element, but not those behind its hull of competing phases."]}}